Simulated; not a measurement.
{"formula": "Er5Si4", "space_group": "Pnma", "property": "electric field gradients and quadrupole couplings", "method": {"name": "r²SCAN", "program": "our DFT code", "known_error": "In our tests on 74 crystals, none a known magnet or with a U, 83 quadrupole couplings lay typically 10% from the measured ones, but small ones can be far off, and in four salts with nearly degenerate d orbitals Fe's Mössbauer splittings were mostly 1.6 to 3 times too large."}, "notes": ["The gradients are for atoms at rest. Vzz is the tensor's principal value of largest size. A site's number counts its element's sites in the structure's order.", "The gradients are those of the magnetic state, whose order, uneven filling of the orbitals or slight distortion can give a site a gradient or an asymmetry that the structure's symmetry forbids. Where it makes a site's atoms differ, the largest is given.", "In our tests on five metals of lanthanides with 4f in the core, each relaxed in both codes, our DFT code's and VASP's gradients at atoms other than the lanthanide and Pt differed by up to a quarter, and small ones and their asymmetries by more.", "The remaining notes are on the crystal's structure and ground state.", "Er is calculated as trivalent, with its 4f electrons held in the core, so their moment and levels are left out. Its PAW file is pslibrary's, regenerated with an added f projector that was set by agreement with VASP."], "caution": "Some of these results are doubtful; see the notes after them.", "values": {"sites": {"Er1": {"Vzz_1e21_V_per_m2": null}, "Er2": {"Vzz_1e21_V_per_m2": null}, "Er3": {"Vzz_1e21_V_per_m2": null}, "Si1": {"Vzz_1e21_V_per_m2": 2.5, "asymmetry": 0.39, "Vzz_axis": "at 23° to its shortest bond (to Si)"}, "Si2": {"Vzz_1e21_V_per_m2": 3.28, "asymmetry": 0.58, "Vzz_axis": "towards a neighbouring Si"}, "Si3": {"Vzz_1e21_V_per_m2": 3.31, "asymmetry": 0.84, "Vzz_axis": "at 15° to its shortest bond (to Si)"}}}, "structure": {"cell": {"a": 7.345, "b": 14.392, "c": 7.592}, "sites": [["Er", "4c", 0.1469, 0.25, 0.0099], ["Er", "8d", 0.0289, 0.5988, 0.6828], ["Er", "8d", 0.1833, 0.6232, 0.1788], ["Si", "4c", 0.0189, 0.25, 0.6047], ["Si", "4c", 0.2659, 0.25, 0.3708], ["Si", "8d", 0.1458, 0.0404, 0.9721]], "relaxed_in": "r²SCAN", "starting_structure": "a measured one from the Crystallography Open Database"}, "ground_state": {"method": "r²SCAN", "program": "our DFT code", "energy_above_hull_meV_per_atom": 21, "magnetic_order_without_4f_moments": "ferromagnetic", "kind_of_order_is_decided_in_this_method": false}, "notes_on_the_results": {"notes": ["In 10²¹ V/m², Vzz comes out as −8.31 (asymmetry 0.46) at Er1, +9.96 (asymmetry 0.25) at Er2 and +6.6 (asymmetry 0.80) at Er3. That isn't given as a value, since the 4f electrons are frozen as a round shell, which leaves out their own gradient.", "By Löwdin's projections, Si1's p orbital along the axis of Vzz holds 0.95 electrons, and the two across it 1.11 each on average; Si2's p orbital along the axis of Vzz holds 0.92 electrons, and the two across it 1.13 each on average; Si3's p orbital along the axis of Vzz holds 0.92 electrons, and the two across it 1.13 each on average. These counts move charge from anions to cations, so they compare only between sites with like neighbours, and to about 0.03 electron. In our tests such counts followed large changes of a gradient, but not always those of about 10%.", "Where the asymmetry is near 1, Vzz's sign and axis say little.", "The remaining notes are on the crystal's structure and ground state.", "The magnetic order is undecided, since the lowest states are too close to rank with confidence. DFT often gives a metal weak moments, outside its 4f shells, that the real one lacks, so this one's may not be real. In the real crystal, ordered 4f spins can induce such weak moments, and set their order."]}, "run_times": {"this_property": ["Our DFT code, r²SCAN single point with electric field gradients, 2 runs (36 atoms, spin-polarised): 2.0 min (64 k-points) and 2.5 min (144 k-points) on 16 vCPUs (AMD EPYC).", "Our DFT code, r²SCAN single point (36 atoms, 120 k-points, spin-polarised): 3.0 min on 16 vCPUs (AMD EPYC).", "Together these used 2.0 vCPU-hours."]}}